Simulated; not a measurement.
{"formula": "Zr2Ni", "space_group": "I4/mcm", "property": "relaxed structure and ground state", "method": {"name": "r²SCAN", "program": "VASP 6.6.1", "in_general": "The crystal is relaxed with density functional theory in VASP, a plane-wave PAW code, using r²SCAN, a meta-GGA functional, with spin. DFT starts from a learned potential's guess (PET-MAD or PET-OMat) where that lies near the starting structure, and from the starting structure too where the guess goes far. A few collinear magnetic orders are tried wherever a moment survives, and the relaxation keeps the starting symmetry unless such an order lowers it. All this is at 0 K, for perfectly ordered crystals, without zero-point energy, spin–orbit coupling, a Hubbard U or long-range dispersion forces. VASP gives the energies, forces and stresses, and our own optimiser moves the atoms and the cell, with the stress corrected for the finite cutoff."}, "values": {"volume_Å3_per_atom": 18.3, "density_g_per_cm3": 7.29, "formation_energy_eV_per_atom": -0.304, "cohesive_energy_eV_per_atom": 5.63, "band_gap_eV": 0.0, "magnetic_order": "none"}, "structure": {"cell": {"a": 6.475, "c": 5.239}, "sites": [["Zr", "8h", 0.1641, 0.6641, 0], ["Ni", "4a", 0, 0, 0.25]], "relaxed_in": "r²SCAN", "starting_structure": "a measured one from the Crystallography Open Database", "before_relaxation": {"space_group": "I4/mcm", "cell": {"a": 6.487, "c": 5.266}, "sites": [["Zr", "8h", 0.1641, 0.6641, 0], ["Ni", "4a", 0, 0, 0.25]]}}, "measured": ["Measured at an unlisted temperature: a = 6.487 Å and c = 5.266 Å (Zeitschrift für Physikalische Chemie (Frankfurt Am Main) 163, 219, 1989; COD 1539772). The relaxed volume is 0.9% smaller. In the measured cell, the relaxed fractional coordinates put every atom within 0.01 Å of its measured place."], "notes_on_the_results": {"notes": ["Relaxed Zr₂Ni: space group I4/mcm, 6 atoms in the primitive cell, 18.30 Å³ per atom, 7.29 g/cm³", "Neighbours: Zr has 4 Ni at 2.75 Å and 11 Zr at 3.00 to 3.42 Å. Ni has 2 Ni at 2.62 Å and 8 Zr at 2.75 Å.", "Formation energy: −0.304 eV per atom, from ω-Zr (space group P6/mmm, lower in r²SCAN than its usual form) and ferromagnetic fcc Ni (space group Fm-3m).", "Cohesive energy: 5.63 eV per atom, from free atoms. The elements' own are Zr 5.68, Ni 4.63. These all leave out spin–orbit coupling, which usually lowers a free atom's energy more than a bound one's, and so would probably lower the crystal's cohesive energy by up to about 0.10 eV per atom.", "Magnetism: no moments. No lower state came from starting with parallel or opposed spins.", "Band gap (r²SCAN): none, so it is a metal. The density of states at the Fermi level, averaged over about 0.1 eV, is 0.94 per eV per atom."]}, "run_times": {"this_calculation": ["VASP, r²SCAN single point, 16 runs: from 1.7 min (6 atoms, 45 k-points, spin-polarised, light settings) to 22 min (12 atoms, 108 k-points, spin-polarised, light settings) on 4 vCPUs (AMD EPYC), summing to 2.2 h.", "The learned potential PET-OMat, finite-difference Hessian to precondition DFT's relaxation (6 atoms): 9 s on 4 vCPUs (AMD EPYC).", "VASP, r²SCAN relaxation (6 atoms, 192 k-points, 2 steps): 5.5 min on 4 vCPUs (AMD EPYC).", "VASP, r²SCAN single point with band energies (6 atoms, 8×8×8 k-mesh, bands at 106 k-points): 3.0 min on 16 vCPUs (Intel Xeon).", "Together these used 10 vCPU-hours."]}}